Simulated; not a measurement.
{"formula": "Ag2WO4", "space_group": "Fd-3m", "property": "relaxed structure and ground state", "method": {"name": "PBE+U (U = 6.2 eV on W)", "program": "dft", "in_general": "The crystal is relaxed with density functional theory in a plane-wave PAW code, using PBE+U, with spin. That is PBE, a GGA functional, with Dudarev's U of 2.4 eV on V, 2.8 eV on Cr, 3.9 eV on Mn, 3.5 eV on Fe, 3.32 eV on Co, 6.2 eV on Ni, 4.38 eV on Mo and 6.2 eV on W. DFT starts from a learned potential's guess (PET-MAD or PET-OMat) where that lies near the starting structure, and from the starting structure too where the guess goes far. A few collinear magnetic orders are tried wherever a moment survives, and the relaxation keeps the starting symmetry unless such an order, or an order of the orbitals, lowers it. All this is at 0 K, for perfectly ordered crystals, without zero-point energy, spin–orbit coupling or long-range dispersion forces. Each U acts on the metal's d orbitals, made orthogonal to its neighbours' orbitals. The values are those that Wang et al. use (2021, Sci. Rep. 11, 15496), but we refitted V's, Cr's and Fe's to measured enthalpies, since theirs act on other orbitals and are too strong on these. With a U the d electrons can settle in several states. So where a magnetic ion's electrons have a choice of orbitals, or a magnet has little or no gap, the DFT code searches for the lowest state within the cell. Where its orbitals have less symmetry than the crystal, the atoms are free to follow.", "caveats": ["The reference energies of O₂, F₂, Cl₂ and each metal with a U, and most values of U, were fitted to measured formation enthalpies, which may have included this crystal's."]}, "values": {"volume_Å3_per_atom": 15.3, "density_g_per_cm3": 7.19, "formation_energy_eV_per_atom": -1.323, "band_gap_eV": 1.57, "least_direct_gap_eV": 1.57, "magnetic_order": "none"}, "structure": {"origin_choice": 2, "cell": {"a": 9.497}, "sites": [["Ag", "16c", 0, 0, 0], ["W", "8b", 0.375, 0.375, 0.375], ["O", "32e", 0.2655, 0.2655, 0.2655]], "relaxed_in": "PBE+U (U = 6.2 eV on W)", "starting_structure": "a calculated one from the Open Quantum Materials Database", "before_relaxation": {"space_group": "Fd-3m", "origin_choice": 2, "cell": {"a": 9.34}, "sites": [["Ag", "16c", 0, 0, 0], ["W", "8b", 0.375, 0.375, 0.375], ["O", "32e", 0.2635, 0.2635, 0.2635]]}}, "notes_on_the_results": {"notes": ["Relaxed Ag₂WO₄: space group Fd-3m, 14 atoms in the primitive cell, 15.30 Å³ per atom, 7.19 g/cm³", "Neighbours: Ag has 6 O at 2.53 Å [AgO₆ octahedron, angles 84 to 96°]. W has 4 O at 1.80 Å [WO₄ tetrahedron]. O has 1 W at 1.80 Å and 3 Ag at 2.53 Å. The shortest Ag–Ag distance is 3.36 Å and Ag–W 3.94 Å.", "Formation energy: −1.323 eV per atom, from fcc Ag (space group Fm-3m), W's fitted energy and O₂'s fitted energy.", "Magnetism: no moments survive from a start with parallel spins.", "Occupations of the d shells' natural orbitals, out of 1 for each spin, with U = 6.2 eV on W: W, 0.37 × 5 in both spins.", "Band gap (PBE+U): 1.57 eV, direct, at Γ."]}, "run_times": {"this_calculation": ["The learned potential PET-MAD, first guess at the structure, which DFT may not use (14 atoms): 17 s on 4 vCPUs (AMD EPYC).", "PBE+U single point, 2 runs (14 atoms): 6 s (6×6×6 k-mesh) and 9 s (4×4×4 k-mesh, spin-polarised) on 4 vCPUs (AMD EPYC).", "PBE+U relaxation (14 atoms, 4×4×4 k-mesh, 5 steps): 13 s on 4 vCPUs (AMD EPYC).", "PBE+U single point with band energies, 2 runs (14 atoms, 6×6×6 k-mesh): 5 s (bands at 2 k-points) and 7 s (bands at 20 k-points) on 4 vCPUs (AMD EPYC).", "Together these used 3.8 vCPU-minutes."]}}